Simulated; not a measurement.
{"property": "migration barrier of a dopant or an impurity", "host": "Al2O3", "host_structure": "corundum", "guest": "Zn", "defect": "interstitial Zn", "charge": 2, "unpaired_electrons": 0, "choice_of_charge": "A rough first look in r²SCAN tried the charges +2 and 0. This one was taken as the lowest of those over part of the gap. It needn't be the stable one at a given Fermi level.", "definition": "The highest point of the lowest path that was found on which the guest can travel without end in at least one direction, counted from the defect's lowest form (a form is a relaxed local minimum), at a fixed charge and spin. As for diffusion in equilibrium, the path needn't pass through that form, though a guest that starts there has to get out of it first. The guest may take a host atom's site while that atom stays beside it (within 3.3 Å for the lowest form, unless the path has a lower one, and about 4.7 Å on the way, or 0.3 Å more in the larger cell). It leaves out the energy to form the defect, and any trapping at others.", "method": "Plane-wave PAW DFT in our DFT code, on the host's r²SCAN lattice, with the supercell fixed and all atoms free. Forms were relaxed from many starts and joined by climbing-image elastic bands, in r²SCAN at 420 eV, in 80 sites with one mean-value k-point. The search then went on from its low forms and hops in 270 sites with the Γ point. In all it took 78 relaxations and 52 bands in r²SCAN. r²SCAN's barrier is from single points on the deciding structures, at 520 eV with one mean-value k-point. HSE06's adds to each of those the change from r²SCAN to HSE06 in the 80-site cell, where both relaxed the forms and the bands. HSE06 had no search of its own. The barrier has no spin polarisation. Single points at 420 eV, with the searches' k-points, then tested the lowest form and the highest saddle against r²SCAN's triplet and, if that lay under 2.5 eV above, against a start with opposite spins. Warnings about magnetism can come from those. A charged cell has a uniform background, and no correction, which would nearly cancel in a barrier. There is no zero-point, thermal, spin–orbit or added dispersion term.", "known_errors": "Against measured barriers of interstitials, r²SCAN missed 13 in covalent semiconductors, mostly silicon, by 0.11 eV on average (at worst 0.75 too low); 5 of H, Li and He in TiO₂, SnO₂ and In₂O₃ by 0.42 eV on average (at worst 1.15 too low); and 10 loosely measured ones, most in nitrides, by 0.43 eV on average (at worst 1.15 too low). HSE06 did about as well. None was of a halogen or in HfO₂, ZrO₂ or Al₂O₃, and a measured barrier can include trapping or be along a harder direction. The search can miss a lower form or path. A second one, with other random starts and twice the effort, moved 3 of 97 barriers by over 0.1 eV. VASP, on the same structures, came within 0.02 eV of 18 r²SCAN barriers of closed-shell defects in hosts with a gap, on average, and 0.11 at worst.", "migration_barrier_eV": {"r2SCAN": 2.22, "HSE06": 2.07}, "r2SCAN_barrier_is_for_travel": "in all three dimensions", "directions": {"about": "These are r²SCAN's as relaxed, and those by extent count from form A. Directions and planes are in the conventional cell, and stand for their equivalents, which together may span more dimensions than one path does. All but the lowest had a lighter search, and so are upper bounds.", "r2SCAN_barriers_by_extent_of_travel_eV": {"in all three dimensions": 2.22}}, "path": {"about": "Structures and energies here are r²SCAN's as relaxed, before the final single points, and energies count from form A. A letter stands for all of a form's copies by symmetry, and a hop may be taken either way. Up to five of the lowest forms are listed, with those on the path. Other atoms than those named may lie well off their sites.", "forms": {"A": {"r2SCAN_energy_eV": 0.0, "is": "Zn between the sites. Nearest to the guest are 6 O at 1.99 Å and 2 Al at 2.27 Å."}, "B": {"r2SCAN_energy_eV": 0.27, "is": "Zn on a site of Al, with a displaced Al atom 2.9 Å from it. Nearest to the guest are 6 O at 1.87 to 2.34 Å."}, "C": {"r2SCAN_energy_eV": 0.31, "is": "Zn 0.4 Å from a site of Al, with a displaced Al atom 2.3 Å from it. Nearest to the guest are 6 O at 1.92 to 2.10 Å and 1 Al at 2.28 Å."}, "D": {"r2SCAN_energy_eV": 1.15, "is": "Zn between the sites, with a displaced Al atom 2.9 Å from it. Nearest to the guest are 3 O at 1.79 Å."}, "E": {"r2SCAN_energy_eV": 1.61, "is": "Zn between the sites. Nearest to the guest are 6 O at 1.91 to 2.10 Å and 2 Al at 2.27 to 2.30 Å."}, "F": {"r2SCAN_energy_eV": 1.71, "is": "Zn 0.5 Å from a site of Al, with a displaced Al atom 2.3 Å from it. Nearest to the guest are 6 O at 1.85 to 2.27 Å and 1 Al at 2.28 Å."}}, "hops": [{"hop": 1, "between": ["C", "F"], "largest_moves": "Al by 1.5 Å", "r2SCAN_energies_along_it_eV": [0.31, 1.07, 1.94, 1.85, 1.71]}, {"hop": 2, "between": ["F", "F"], "largest_moves": "Zn by 2.2 Å", "r2SCAN_energies_along_it_eV": [1.71, 1.96, 2.22, 2.08, 2.0, 1.71], "is_the_highest": true}], "a_sequence_of_hops_that_repeats": [1, 2, 1, 1, 2, 1], "at_the_highest_saddle": "Nearest to the guest are 2 O at 1.73 to 1.78 Å and 1 O at 2.05 Å.", "r2SCAN_top_of_the_lowest_path_found_that_passes_through_A_as_relaxed_eV": 2.23}, "r2SCAN_as_relaxed_by_sites_in_the_supercell_eV": {"80": 2.21, "270": 2.22, "80, for the larger cell's form and saddle": 2.37}, "structures": {"about": "The cells are the host's r²SCAN ones. The atoms are those within 4.5 Å of the guest, in Å from it, as r²SCAN relaxed them. The saddle needn't lie beside the lowest form.", "space_group": "R-3c (167)", "conventional_cell_ang": [[4.759, 0.0, 0.0], [-2.379, 4.121, 0.0], [0.0, 0.0, 12.995]], "supercell_ang": [[-7.138, -12.364, 0.0], [-7.138, 12.364, 0.0], [0.0, -8.242, -12.995]], "lowest_form": ["Zn 0.00 0.00 0.00", "O -1.63 -0.06 -1.13", "O -0.86 1.39 1.13", "O -0.76 -1.45 1.13", "O 0.87 -1.38 -1.13", "O 0.77 1.45 -1.13", "O 1.63 0.06 1.13", "Al 0.00 0.00 2.27", "Al 0.00 0.00 -2.27", "Al -2.45 -1.41 0.25", "Al -2.45 1.42 -0.25", "Al 0.00 -2.83 -0.25", "Al 0.01 2.83 0.25", "Al 2.45 -1.42 0.25", "Al 2.46 1.41 -0.25", "O -3.09 0.12 1.07", "O -1.65 -2.61 -1.07", "O -1.44 2.74 -1.07", "O 1.44 -2.74 1.07", "O 3.09 -0.12 -1.07", "O 1.65 2.61 1.07", "O -1.47 0.03 3.32", "O -0.76 -1.26 -3.32", "O -0.71 1.29 -3.32", "O 0.72 -1.29 3.33", "O 1.48 -0.03 -3.32", "O 0.77 1.27 3.33", "Al -2.40 -1.39 -2.44", "Al -2.41 1.39 2.44", "Al 0.01 -2.78 2.44", "Al 0.00 2.78 -2.43", "Al 2.41 -1.39 -2.43", "Al 2.41 1.39 2.43", "O -3.83 -1.37 -1.08", "O -3.10 2.63 1.08", "O -0.73 -4.00 1.08", "O 0.73 4.00 -1.08", "O 3.10 -2.63 -1.08", "O 3.83 1.37 1.08", "O -4.05 1.49 -1.09", "O -3.31 -2.76 1.09", "O 0.74 -4.25 -1.09", "O -0.74 4.25 1.09", "O 4.05 -1.48 1.09", "O 3.31 2.76 -1.09"], "highest_saddle": ["Zn 0.00 0.00 0.00", "O -0.56 -0.31 1.61", "O 1.14 -0.30 -1.33", "O -1.28 1.15 -1.10", "O -1.17 -1.57 -1.08", "O 1.73 1.01 1.25", "Al 0.36 1.19 -2.01", "Al 0.32 -1.78 2.03", "O -0.49 2.36 1.30", "Al 0.25 1.16 2.50", "Al 0.36 -1.75 -2.27", "O 1.94 -1.76 1.24", "Al -2.16 -0.32 -1.91", "O 1.21 2.49 -1.12", "Al -2.24 -0.28 2.12", "Al -2.01 2.46 0.37", "O -0.52 -0.17 -3.19", "O 1.07 -2.98 -1.13", "O -2.99 1.08 1.16", "O -0.63 -3.08 1.26", "Al 2.74 -0.27 2.02", "Al 2.82 -0.32 -1.89", "Al 2.56 2.36 0.34", "O -2.80 -1.78 1.20", "Al -1.97 -2.95 -0.17", "O 1.14 -0.41 3.35", "O 3.39 1.20 -1.03", "O -1.40 0.96 3.44", "O 1.85 1.10 -3.23", "O -3.74 -0.39 -1.01", "Al 2.57 -3.02 -0.18", "O -1.29 -1.68 3.41", "O -0.41 2.46 -3.16", "Al -2.15 2.49 -2.33", "O -1.33 3.70 -1.01", "O 3.60 -1.68 -0.99", "O 1.99 -1.54 -3.25", "Al 0.28 3.83 2.01", "O 1.02 2.57 3.37", "Al 0.31 3.94 -1.83", "O -2.81 0.98 -3.20", "O -3.51 2.45 -1.00", "Al 2.73 2.55 -2.34", "O 4.34 -0.19 1.16", "O -0.43 -3.14 -3.20"]}, "warnings_in_any_run_including_those_set_aside": {"cutoff_below_recommended": "The cutoff of 420 eV is below the recommended 500 eV.", "neb_end_point": "The last end point is at least 1.263 eV higher than another geometry on the same side of the energy maximum, so the barrier from this end point is underestimated.", "lost_moment": "An atom or the cell lost its initial magnetic moment."}, "run_times": ["a first look at one charge, with several r²SCAN relaxations side by side, in our DFT code (81 atoms): 107 s on 16 vCPUs (AMD EPYC).", "a stretch of the search, which is many r²SCAN relaxations and elastic bands, in our DFT code, 2 runs (81 to 271 atoms): 728 to 1,968 s each on 16 vCPUs (AMD EPYC).", "r²SCAN single point, in our DFT code, 2 runs (81 atoms): 17 to 25 s each on 16 vCPUs (AMD EPYC).", "r²SCAN single point, at the higher cutoff and on the finer mesh, in our DFT code, 3 runs (271 atoms): 41 to 48 s each on 16 vCPUs (AMD EPYC).", "relaxations in r²SCAN and then in HSE06, in our DFT code (81 atoms): 41 s on 16 vCPUs (AMD EPYC).", "elastic bands in r²SCAN and then in HSE06, with their ends' relaxations, in our DFT code, 2 runs (81 atoms): 165 to 177 s each on 16 vCPUs (AMD EPYC).", "HSE06 single point, in our DFT code (81 atoms): 26 s on 16 vCPUs (AMD EPYC).", "r²SCAN single points that test a closed shell against spin-polarised states, in our DFT code, 3 runs (81 to 271 atoms): 35 to 118 s each on 16 vCPUs (AMD EPYC)."]}